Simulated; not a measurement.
{"formula": "SrYAgTe2S", "space_group": "Cmcm", "property": "relaxed structure and formation energy", "method": {"name": "r²SCAN+rVV10", "program": "dft"}, "notes": ["A learned potential took the relaxation's first steps, and DFT finished it. No distortion of lower symmetry was looked for, except any that an order of spins or orbitals brings, so the crystal may be unstable against one.", "The values with spin–orbit coupling rest on a further run, with no atom moved. All the others leave it out.", "The hull is built from a list of measured and predicted phases of these elements, in the same method. Most of those were relaxed by a learned potential and then loosely by DFT, which in a few left the potential's cell as it was.", "In our tests the cohesive energies of 22 transition metals missed by 0.4 eV per atom on average, and a compound carries its elements' errors in proportion.", "Our list of phases has no other structure of this formula, so none was compared.", "r²SCAN+rVV10 puts Cu's and Ag's filled d levels too high, so such a compound's gap is typically 0.6 to 1.1 eV too narrow, and can close.", "With spin–orbit coupling a gap in r²SCAN+rVV10 is usually too narrow, so it needn't be nearer the real one than the gap without."], "structure": {"cell": {"a": 4.334, "b": 14.421, "c": 10.567}, "sites": [["Ag", "4c", 0, 0.4815, 0.25], ["Sr", "4c", 0, 0.7283, 0.25], ["Y", "4a", 0, 0, 0], ["Te", "8f", 0, 0.353, 0.0559], ["S", "4c", 0, 0.0768, 0.25]], "relaxed_in": "r²SCAN+rVV10", "before_relaxation": {"source": "a calculated one from the Open Quantum Materials Database", "space_group": "Cmcm", "cell": {"a": 4.328, "b": 14.592, "c": 10.649}, "sites": [["Ag", "4c", 0, 0.4803, 0.25], ["Sr", "4c", 0, 0.7274, 0.25], ["Y", "4a", 0, 0, 0], ["Te", "8f", 0, 0.3526, 0.0554], ["S", "4c", 0, 0.0768, 0.25]]}}, "values": {"formation_energy_eV_per_atom": -1.565, "energy_above_hull_meV_per_atom": 55, "cohesive_energy_eV_per_atom": 4.49, "band_gap_eV": 1.19, "gap_is_direct": false, "least_direct_gap_eV": 1.6, "density_g_per_cm3": 5.75, "volume_Å3_per_atom": 27.52, "magnetic_order": "none", "formation_energy_with_spin_orbit_eV_per_atom": -1.56, "band_gap_with_spin_orbit_eV": 1.03, "least_direct_gap_with_spin_orbit_eV": 1.44, "dimensions_of_bonding": 3, "is_polar": false, "nearest_neighbours_Å": {"Ag–S": 2.57, "Ag–Te": 2.76, "Y–S": 2.86, "Sr–S": 3.08}, "neighbours": {"Ag": "2 S at 2.57 Å, 2 Te at 2.76 Å and 4 Y at 3.43 Å [AgS₂Te₂ tetrahedron, angles 96 to 115°]", "Sr": "2 S at 3.08 Å (90° apart) and 6 Te (2 at 3.44 and 4 at 3.48 Å)", "Y": "2 S at 2.86 Å, 4 Te at 3.09 Å and 4 Ag at 3.43 Å [YS₂Te₄ octahedron, angles 85 to 95°]", "Te": "1 Ag at 2.76 Å, 2 Y at 3.09 Å and 3 Sr (1 at 3.44 and 2 at 3.48 Å)", "S": "2 Ag at 2.57 Å (115° apart), 2 Y at 2.86 Å and 2 Sr at 3.08 Å"}, "shortest_distances_of_other_pairs_Å": {"Ag–Sr": 3.56}, "lowest_mixture_of_other_formulas": [{"formula": "SrYAgTe3", "space_group": "Pnma", "share_of_atoms": 0.5, "formation_energy_eV_per_atom": -1.431, "structure_is_from": "OQMD"}, {"formula": "SrY2S4", "space_group": "Pnma", "share_of_atoms": 0.292, "formation_energy_eV_per_atom": -2.484, "structure_is_from": "the Materials Project"}, {"formula": "Ag2Te", "space_group": "P2_1/c", "share_of_atoms": 0.125, "formation_energy_eV_per_atom": -0.081, "structure_is_from": "the Materials Project"}, {"formula": "SrTe", "space_group": "Fm-3m", "share_of_atoms": 0.083, "formation_energy_eV_per_atom": -2.04, "structure_is_from": "the Materials Project"}], "energy_above_that_mixture_meV_per_atom": 55}, "notes_on_the_results": {"notes": ["Through its 2 Te and 2 S, Ag shares edges with 3 Sr and 4 Y, and corners with 2 Ag (Ag–S–Ag 115°) and 4 Sr. Through its 6 Te and 2 S, Sr shares faces with 2 Sr, edges with 3 Ag, 4 Sr and 6 Y, and corners with 4 Ag and 4 Y. Through its 4 Te and 2 S, Y shares edges with 4 Ag, 6 Sr and 2 Y, and corners with 4 Sr and 2 Y (Y–S–Y 135°).", "The formation energy is relative to fcc Ag, fcc Sr (ferromagnetic in r²SCAN+rVV10, unlike the real metal; the moments lower that metal by about 8 meV per Sr atom), hcp Y (ferromagnetic in r²SCAN+rVV10, unlike the real metal; the moments lower that metal by about 40 meV per Y atom), trigonal Te and orthorhombic S₈.", "No moments survive from a start with parallel spins.", "The band gap is indirect, from Γ to the zone-boundary point k = (0, 1, 0). The least direct gap lies at Γ. Here k is in the reciprocal axes of the conventional cell."], "on_the_method": {"known_error": "On compounds with a large volume per atom in our tests, it missed measured formation enthalpies by 0.06 eV per atom and volumes by 1.7% on average. Its competing phases and elements may have used any of our builds. Put on one zero, their energies agreed within 0.13 meV per atom in nine of ten, but about one magnetic run in fifty ended in another state."}}, "run_times": {"relaxation_and_ground_state": ["The learned potential PET-MAD, first guess at the structure, which DFT may not use (12 atoms): 12 s on 4 vCPUs (AMD EPYC).", "r²SCAN+rVV10 single point, 3 runs (12 atoms): from 8 s (24 k-points) to 23 s (120 k-points) on 4 vCPUs (AMD EPYC), summing to 51 s.", "r²SCAN+rVV10 relaxation (12 atoms, 48 k-points, 7 steps): 11 s on 16 vCPUs (AMD EPYC).", "r²SCAN+rVV10 single point with band energies (12 atoms, 48 k-points, bands at 52 k-points): 9 s on 16 vCPUs (AMD EPYC).", "r²SCAN+rVV10 single point with band energies (12 atoms, 48 k-points, bands at 13 k-points): 14 s on 4 vCPUs (AMD EPYC).", "r²SCAN+rVV10+SOC single point with band energies, 2 runs (12 atoms, 24 k-points): 13 s (bands at 10 k-points) and 14 s (with a search for the band edges over many further k-points) on 16 vCPUs (AMD EPYC).", "Together these used 18 vCPU-minutes."]}}